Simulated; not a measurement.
{"formula": "Y4AsPS2", "space_group": "P2/m", "property": "Bader charges", "method": {"name": "r²SCAN, with Bader's analysis of the density", "program": "our DFT code", "known_error": "In our tests on over 100 crystals, our DFT code's and VASP's mean charges of an element differed by 0.01 e in the median, and by about 0.3 e at most, in perchlorates, where our DFT code's match a calculation with all the electrons."}, "notes": ["A Bader charge is not an oxidation state: in a salt it's usually smaller, and in an alloy it also counts how the atoms share the space.", "Our own script averages the atoms' charges, and gives any maximum of the density on a bond between two like atoms of a non-metal or metalloid to those atoms.", "Electrons between the atoms, as in an electride, count as an atom's unless the density has a maximum there."], "values": {"mean_charges_e": {"Y": 1.8, "As": -1.93, "P": -2.03, "S": -1.61}, "mean_basin_volumes_Å3": {"Y": 15.3, "As": 31.8, "P": 30.3, "S": 28.4}}, "structure": {"cell": {"a": 6.894, "b": 3.996, "c": 6.933, "beta": 109.5}, "sites": [["Y", "2m", 0.2439, 0, 0.7432], ["Y", "2n", 0.2473, 0.5, 0.254], ["As", "1a", 0, 0, 0], ["P", "1f", 0, 0.5, 0.5], ["S", "1e", 0.5, 0.5, 0], ["S", "1g", 0.5, 0, 0.5]], "relaxed_in": "r²SCAN", "starting_structure": "a calculated one from the Alexandria database"}, "ground_state": {"method": "r²SCAN", "program": "our DFT code", "energy_above_hull_meV_per_atom": 7, "magnetic_order": "none"}, "run_times": {"this_property": ["Our DFT code, r²SCAN single point with Bader charges (8 atoms, 490 k-points): 10 s on 16 vCPUs (AMD EPYC)."]}}